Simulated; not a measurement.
{"formula": "Zr3PdPt2In3", "space_group": "P-62m", "property": "optical response and colour of a metal", "method": {"name": "r²SCAN", "program": "dft", "known_error": "In our tests on 21 metals, its reflectance near 633 nm missed the measured one by 4 percentage points in the median, but by 19 to 28 in copper, TiN and AuAl₂, and in an earlier test by 38 in VN."}, "notes": ["The spectrum is that of independent particles, without local fields or spin–orbit coupling. The free electrons' damping isn't calculated, but taken as 0.1 eV. The transitions between bands are smeared by 0.1 eV, and their lifetimes, which would smooth peaks and dips, are left out.", "A reflectance is a flat surface's at normal incidence, and the colour is that of its mirror reflection in daylight. They and ε are means over polarisations. The film is free-standing and has that mean ε, and the sunlight is AM1.5G. The sphere is far smaller than the wavelength, and a value for a range is a mean over photon energy.", "The lowest plasmon is taken as the first energy at which ε₁ rises through zero with an ε₂ under 2, or under 5 if that zero is sharp. The strongest peak of energy loss can lie far higher. Over 8 eV ε₁ often grazes zero, so the plasmon can be many eV wide, and another zero could have counted. Its energy hasn't been tested against measurement."], "caution": "Some of these results are doubtful; see the notes after them.", "structure": {"cell": {"a": 7.476, "c": 3.618}, "sites": [["Zr", "3f", 0.4034, 0, 0], ["Pd", "1a", 0, 0, 0], ["Pt", "2d", "1/3", "2/3", 0.5], ["In", "3g", 0.7353, 0, 0.5]], "relaxed_in": "r²SCAN", "starting_structure": "a calculated one from the Open Quantum Materials Database"}, "values": {"unscreened_plasma_energy_of_free_electrons_eV": 2.74, "least_unscreened_plasma_energy_over_polarisations_eV": 0.88, "polarisation_of_plasmon_and_onset": "along c", "lowest_plasmon_eV": 13.18, "interband_onset_eV": null, "reflectance_percent": {"450 nm": 48, "550 nm": 57, "633 nm": 57, "650 nm": 57}, "permittivity_at_633_nm": {"ε1": 8.6, "ε2": 32}, "interband_ε2": {"0.5 eV": 10, "0.75 eV": 23, "1 eV": 34, "1.25 eV": 22, "1.5 eV": 23, "2 eV": 32, "3 eV": 15, "5 eV": 11}, "colour_CIELAB": {"L*": 80, "a*": -3, "b*": 7, "C*": 7}, "sunlight_absorbed_by_an_opaque_piece_percent": 46, "daylight_through_a_10_nm_film_percent": 16, "width_of_hyperbolic_range_eV": 0.33, "absorption_of_a_small_sphere_in_water_um2_per_um3": {"400 to 700 nm": 12, "700 to 1350 nm": 3.7}, "mean_interband_ε2_from_800_to_2500_nm": 24}, "ground_state": {"method": "r²SCAN", "program": "dft", "energy_above_hull_meV_per_atom": 0, "magnetic_order": "none"}, "notes_on_the_results": {"notes": ["The free electrons' plasma energy is 2.74 eV (0.9 across c and 4.6 along c). The plasmon is given for light polarised along c, where the crystal conducts best. That polarisation's ε₁ first rises through zero at 0.72 eV, but with an ε₂ of 16 that is too damped to count as a plasmon. The lowest zero that is sharp, or has little loss, is the plasmon at 13.18 eV.", "Up to 8 eV, the mean ε₂ of the transitions between bands has local peaks of 35 at 1.0 eV and 33 at 1.9 eV. For light polarised along c, the ε₂ of the transitions between bands is already over 1 at 0.3 eV, the lowest energy that is looked at, so no onset is given. A clear window, in which it stays under 1 just above the plasmon, is looked for only where the plasmon lies under 5 eV.", "At 633 nm, depending on the polarisation, it reflects 60% across c and 52% along c, a contrast of 8 points.", "The absorption of a small sphere of it in water has no strong, clear peak between 0.5 and 5 eV, but rises to 48 μm² per μm³ by 5 eV. The sphere's plasmon needs ε₁ near −3.5 and a small ε₂.", "From 0.3 eV, the lowest energy that is looked at, to 0.63 eV the crystal is hyperbolic: ε₁ is negative for one polarisation and positive for another, and in both larger in size than ε₂. The loss matters least at 0.40 eV, where ε is 43 + 11i across c and −92 + 33i along c. Its upper end is set by the negative ε₁, and just beyond it ε is −13 + 14i along c.", "Its free electrons move almost only along one direction. Such a metal often opens a gap by a Peierls distortion, which needs a larger cell or less symmetry than the relaxation allows."]}, "run_times": {"this_property": ["r²SCAN single point with independent-particle optics (9 atoms, 432 k-points, 147 bands, k·p interpolation between the k-points): 2.3 min on 4 vCPUs (AMD EPYC)."]}}